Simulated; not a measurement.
{"formula": "MgMn2O4", "space_group": "I4_1/amd", "property": "dielectric response", "method": {"name": "r²SCAN+U (U = 1.7 eV on Mn) finite displacements for the vibrations and the Born charges, by forces and Berry phases, and HSE06 perturbation theory for the electronic permittivity, at 0 K, in its magnetic order and averaged over that order's domains", "program": "dft", "known_error": "In our tests of this method on magnetic insulators in which HSE06 gave a value, most of them with a U, the electronic permittivity was typically 5% from the measured one (12 crystals, whose mean errors reached 10%), and the static one typically 7% (15, many measured at room temperature, whose mean errors reached 21%)."}, "notes": ["Perturbation theory here doesn't take r²SCAN with spin, so the electronic permittivity is HSE06's, on the same structure.", "The indices and the reflectance, at normal incidence, hold well below the gap and above the vibrations, and the polarisability is by Clausius and Mossotti's relation. A single permittivity is a mean over directions, and the single index and the reflectance follow from the mean electronic permittivity. The principal indices are listed lowest first, and the birefringence is their spread.", "Tensors have x along a and y in the plane of a and b, and a Born tensor is that of the atom at its site's listed position, with a row for each direction of the field.", "The listed frequencies are harmonic, at Γ and transverse, with each degenerate set given once. Stability away from Γ wasn't calculated.", "The remaining notes are on the crystal's structure and ground state.", "In our tests on oxides, the gap in r²SCAN with a U missed measured ones by 0.5 eV on average, and was about as often too wide as too narrow.", "r²SCAN+U can choose the wrong magnetic order, or give one to a crystal that really has none."], "caution": "The crystal's structure or ground state is in some doubt; see the notes after the results.", "structure": {"origin_choice": 2, "cell": {"a": 5.727, "c": 9.332}, "sites": [["Mg", "4a", 0, 0.75, 0.125], ["Mn", "8d", 0, 0, 0.5], ["O", "16h", 0, 0.0243, 0.2538]], "relaxed_in": "r²SCAN+U (U = 1.7 eV on Mn)", "starting_structure": "a measured one from the Crystallography Open Database"}, "values": {"static_permittivity": 10.1, "electronic_permittivity": 4.08, "ionic_permittivity": 5.99, "refractive_index": 2.02, "principal_refractive_indices": [1.856, 2.098, 2.098], "birefringence": 0.242, "reflectance_below_the_gap": 0.114, "electronic_polarisability_Å3_per_formula_unit": 9.26, "static_permittivity_tensor": [[9.74, 0, 0], [0, 9.74, 0], [0, 0, 10.7]], "electronic_permittivity_tensor": [[4.4, 0, 0], [0, 4.4, 0], [0, 0, 3.45]], "born_charges_e": [{"site": "Mg", "mean": 2.25, "tensor": [[2.36, 0, 0], [0, 2.36, 0], [0, 0, 2.02]]}, {"site": "Mn", "mean": 2.9, "tensor": [[1.95, 0, 0], [0, 4.41, -0.66], [0, -0.5, 2.35]]}, {"site": "O", "mean": -2.01, "tensor": [[-2.56, 0, 0], [0, -1.8, -0.02], [0, 0.06, -1.68]]}], "infrared_active_frequencies_cm-1": [134, 191, 228, 279, 306, 423, 433, 495, 619, 633], "permittivity_that_each_adds": [0.06, 0.04, 0.82, 0.58, 1.26, 0.16, 0.31, 2.29, 0.03, 0.43], "other_optical_frequencies_cm-1": [204, 227, 247, 258, 283, 312, 321, 371, 384, 394, 438, 460, 476, 528, 529, 585, 641, 647, 673], "highest_polar_longitudinal_frequency_cm-1": 754}, "ground_state": {"method": "r²SCAN+U", "program": "dft", "energy_above_hull_meV_per_atom": 0, "magnetic_order": "antiferromagnetic"}, "notes_on_the_results": {"notes": ["Of the 5.99 that the ions add to the mean permittivity, 2.29 comes from the vibration at 495 cm⁻¹ (kinetic energy 67% O and 33% Mn), 1.26 from that at 306 cm⁻¹ (58% O, 28% Mn and 14% Mg) and 0.82 from that at 228 cm⁻¹ (48% Mn, 30% Mg and 22% O). The polar vibrations' mean frequency, weighted by what each adds and taken over inverse squares, is 344 cm⁻¹. That leaves out those under 228 cm⁻¹, which together add only 0.10.", "The lowest optical vibration's kinetic energy is 80% Mn and 17% O, and the highest one's 100% O.", "The structure's symmetry forbids piezoelectricity.", "For comparison, the crystal was relaxed again and calculated wholly in PBEsol, with a U of 3.9 eV on Mn. Its volume there is 0.3% larger. That gives a mean electronic permittivity of 4.87 and a static one of 10.8, with the lowest vibration at 130 cm⁻¹. That relaxation, and any run in PBEsol with phonons or Berry phases, count in this record's times, but not in its values.", "The remaining notes are on the crystal's structure and ground state.", "In its magnetic order, a distortion strains the crystal by up to 0.3%, which is averaged out in the structure that is given."]}, "run_times": {"this_property": ["r²SCAN+U finite-difference Γ-point phonons with their ground state (14 atoms, 5×5×5 k-mesh, spin-polarised): 13 min on 16 vCPUs (AMD EPYC).", "r²SCAN+U single point with Berry-phase polarisation (14 atoms, 5×5×5 k-mesh, spin-polarised): 65 s on 4 vCPUs (AMD EPYC).", "r²SCAN+U single point with Berry-phase polarisation, 11 runs (14 atoms, 5×5×5 k-mesh, spin-polarised): 38 to 57 s each on 16 vCPUs (AMD EPYC), summing to 8.6 min.", "HSE06 single point (14 atoms, 3×3×3 k-mesh, spin-polarised): 53 s on 16 vCPUs (AMD EPYC).", "HSE06 DFPT permittivity and Born charges with their ground state (14 atoms, 3×3×3 k-mesh, spin-polarised): 4.5 min on 16 vCPUs (AMD EPYC).", "PBEsol+U single point, 4 runs (14 atoms, spin-polarised): from 7 s (32 k-points, light settings) to 12 s (4×4×4 k-mesh) on 4 vCPUs (AMD EPYC), summing to 36 s.", "PBEsol+U single point (14 atoms, 245 k-points, spin-polarised): 9 s on 16 vCPUs (AMD EPYC).", "PBEsol+U search for the lowest filling of the orbitals, 2 runs (14 atoms, 16 k-points, spin-polarised, light settings): 4 to 5 s each on 4 vCPUs (AMD EPYC).", "PBEsol+U relaxation (14 atoms, 4×4×4 k-mesh, spin-polarised, 5 steps): 9 s on 16 vCPUs (AMD EPYC).", "PBEsol+U single point with band energies, 4 runs (14 atoms, 245 k-points, spin-polarised): from 7 s (bands at 10 k-points) to 16 s (bands at 137 k-points) on 16 vCPUs (AMD EPYC), summing to 47 s.", "PBEsol+U DFPT Γ-point phonons, permittivity and Born charges with their ground state (14 atoms, 5×5×5 k-mesh, 6×6×6 k-mesh for the field's response in a reduced basis, spin-polarised): 6.6 min on 16 vCPUs (AMD EPYC).", "Together these used 9.3 vCPU-hours."]}}